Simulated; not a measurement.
{"formula": "TaN", "space_group": "Fm-3m", "property": "an error bar on a formation energy", "method": {"name": "BEEF-vdW's ensemble, starting from the crystal as relaxed in r²SCAN", "program": "VASP 6.6.1", "settings": {"compare": "elements"}, "run_in": "BEEF-vdW", "as_run": ["Energies in BEEF-vdW, by VASP. Each spread is one standard deviation over its ensemble of functionals, with the structures and densities held.", "The crystal was relaxed again in BEEF-vdW, without spin, as its ground state had no moments, and its volume grew by 1.7%."], "by_quantity": ["formation energy: BEEF-vdW, with its ensemble's spread"], "in_general": "The crystal, its elements and competing phases are relaxed in BEEF-vdW, which has an ensemble of variants (Wellendorff et al., 2012). All variants are GGAs with the same dispersion, so their spread misses shared errors. Of our 124 nonmagnetic compounds, 65% had a measured enthalpy within one spread. BEEF-vdW's formation enthalpies averaged 0.18 eV per atom too shallow for insulators, 0.12 for carbides, nitrides and borides, and about right for intermetallics. VASP gives the energies, their parts, forces and stresses, and ASE makes the ensemble's members from the parts. Our own scripts step the structures to their minima, take differences between phases, and work out the members' spread and shares."}, "notes": ["Energies in BEEF-vdW, by VASP. Each spread is one standard deviation over its ensemble of functionals, with the structures and densities held.", "It wasn't set against any competing phase."], "values": {"formation_energy_in_BEEF-vdW_in_eV_per_atom": -0.74, "spread_of_the_formation_energy_over_BEEF-vdW's_ensemble_in_eV_per_atom": 0.22}, "structure": {"cell": {"a": 4.396}, "sites": [["Ta", "4a", 0, 0, 0], ["N", "4b", 0.5, 0.5, 0.5]], "relaxed_in": "r²SCAN", "starting_structure": "a calculated one from the Materials Project"}, "notes_on_the_results": {"notes": ["The crystal was relaxed again in BEEF-vdW, without spin, as its ground state had no moments, and its volume grew by 1.7%.", "Formation energy: −0.740 eV per atom, with a spread of 0.220, from bcc Ta (space group Im-3m) and N₂ molecules."], "on_the_method": {"uncertainty_of_the_calculation": {"formation energy": "0.22 eV per atom"}}}, "run_times": {"this_calculation": ["VASP, BEEF-vdW single point (2 atoms, 6×6×6 k-mesh, light settings): 10 s on 16 vCPUs (AMD EPYC).", "The learned potential PET-OMat, finite-difference Hessian to precondition DFT's relaxation, 2 runs (2 atoms): 6 to 7 s each on 4 vCPUs (AMD EPYC).", "VASP, BEEF-vdW relaxation, 2 runs (2 atoms, 3 steps): 34 s (13×13×13 k-mesh) and 42 s (17×17×17 k-mesh) on 16 vCPUs (Intel Xeon).", "VASP, BEEF-vdW single point with its error ensemble, 3 runs: from 25 s (1 atom, 19×19×19 k-mesh) to 3.0 min (2 atoms, 1 k-point) on 16 vCPUs, summing to 3.9 min.", "Together these used 85 vCPU-minutes."]}}